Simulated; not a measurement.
{"formula": "Ba14Cu2In4N7", "space_group": "P2/m", "property": "electric field gradients and quadrupole couplings", "method": {"name": "r²SCAN+rVV10", "program": "dft", "known_error": "These runs use the DFT code's usual PAW data, as the ground state did."}, "notes": ["The gradients are for atoms at rest. Vzz is the tensor's principal value of largest size. A coupling is the size of eQVzz/h, for the isotope's tabulated quadrupole moment Q (Stone, IAEA, INDC(NDS)-0833, 2021). A site's number counts its element's sites in the structure's order.", "Spin–orbit coupling is left out, which can move the gradients at and beside In. In our tests it moved some heavy elements' by next to nothing, and Bi's in Bi₂Se₃ by over half.", "The gradients are those of the magnetic state, whose order, uneven filling of the orbitals or slight distortion can give a site a gradient or an asymmetry that the structure's symmetry forbids. Where it makes a site's atoms differ, the largest is given. An NQR line leaves out the hyperfine field of that order, which would split it.", "The remaining notes are on the crystal's structure and ground state.", "r²SCAN+rVV10 can give a metal moments that are too large, or that the real one lacks, and can choose the wrong order."], "caution": "Some of these results are doubtful; see the notes after them.", "values": {"sites": {"Ba1": {"Vzz_1e21_V_per_m2": 12.6, "asymmetry": 0.26, "isotope": "137Ba", "quadrupole_coupling_size_MHz": 71.7, "highest_NQR_line_MHz": 36.2}, "Ba2": {"Vzz_1e21_V_per_m2": -30.9, "asymmetry": 0.31, "isotope": "137Ba", "quadrupole_coupling_size_MHz": 176, "highest_NQR_line_MHz": 89.5}, "Ba3": {"Vzz_1e21_V_per_m2": 11.0, "asymmetry": 0.8, "isotope": "137Ba", "quadrupole_coupling_size_MHz": 62.7, "highest_NQR_line_MHz": 34.5}, "Ba4": {"Vzz_1e21_V_per_m2": 15.9, "asymmetry": 0.56, "isotope": "137Ba", "quadrupole_coupling_size_MHz": 90.7, "highest_NQR_line_MHz": 47.7}, "Ba5": {"Vzz_1e21_V_per_m2": -6.1, "asymmetry": 0.82, "isotope": "137Ba", "quadrupole_coupling_size_MHz": 34.8, "highest_NQR_line_MHz": 19.2}, "Ba6": {"Vzz_1e21_V_per_m2": 6.12, "asymmetry": 0.77, "isotope": "137Ba", "quadrupole_coupling_size_MHz": 34.9, "highest_NQR_line_MHz": 19.1}, "Ba7": {"Vzz_1e21_V_per_m2": -13.6, "asymmetry": 0.14, "isotope": "137Ba", "quadrupole_coupling_size_MHz": 77.4, "highest_NQR_line_MHz": 38.8}, "Ba8": {"Vzz_1e21_V_per_m2": 3.97, "asymmetry": 0.67, "isotope": "137Ba", "quadrupole_coupling_size_MHz": 22.6, "highest_NQR_line_MHz": 12.1}, "Ba9": {"Vzz_1e21_V_per_m2": -2.95, "asymmetry": 0.8, "isotope": "137Ba", "quadrupole_coupling_size_MHz": 16.8, "highest_NQR_line_MHz": 9.27}, "Ba10": {"Vzz_1e21_V_per_m2": 23.1, "asymmetry": 0.62, "isotope": "137Ba", "quadrupole_coupling_size_MHz": 132, "highest_NQR_line_MHz": 70.1}, "Ba11": {"Vzz_1e21_V_per_m2": -22.9, "asymmetry": 0.61, "isotope": "137Ba", "quadrupole_coupling_size_MHz": 131, "highest_NQR_line_MHz": 69.4}, "Ba12": {"Vzz_1e21_V_per_m2": 18.3, "asymmetry": 0.5, "isotope": "137Ba", "quadrupole_coupling_size_MHz": 104, "highest_NQR_line_MHz": 54.4}, "Cu1": {"Vzz_1e21_V_per_m2": -11.8, "asymmetry": 0.15, "Vzz_axis": "along c (towards a neighbouring N)", "isotope": "63Cu", "quadrupole_coupling_size_MHz": 62.8, "highest_NQR_line_MHz": 31.5}, "Cu2": {"Vzz_1e21_V_per_m2": -13.0, "asymmetry": 0.19, "Vzz_axis": "along a (towards a neighbouring N)", "isotope": "63Cu", "quadrupole_coupling_size_MHz": 69.3, "highest_NQR_line_MHz": 34.8}, "Cu3": {"Vzz_1e21_V_per_m2": -14.0, "asymmetry": 0.03, "Vzz_axis": "along a (towards a neighbouring N)", "isotope": "63Cu", "quadrupole_coupling_size_MHz": 74.5, "highest_NQR_line_MHz": 37.2}, "In1": {"Vzz_1e21_V_per_m2": 13.6, "asymmetry": 0.4, "isotope": "115In", "quadrupole_coupling_size_MHz": 255, "highest_NQR_line_MHz": 41.9}, "In2": {"Vzz_1e21_V_per_m2": 11.0, "asymmetry": 0.4, "isotope": "115In", "quadrupole_coupling_size_MHz": 206, "highest_NQR_line_MHz": 33.8}, "In3": {"Vzz_1e21_V_per_m2": -5.86, "asymmetry": 0.56, "isotope": "115In", "quadrupole_coupling_size_MHz": 109, "highest_NQR_line_MHz": 17.8}, "N1": {"Vzz_1e21_V_per_m2": -0.71, "asymmetry": 0.84, "isotope": "14N", "quadrupole_coupling_size_MHz": 0.353, "highest_NQR_line_MHz": 0.339}, "N2": {"Vzz_1e21_V_per_m2": -2.67, "asymmetry": 0.17, "isotope": "14N", "quadrupole_coupling_size_MHz": 1.32, "highest_NQR_line_MHz": 1.05}, "N3": {"Vzz_1e21_V_per_m2": 0.93, "asymmetry": 0.18, "isotope": "14N", "quadrupole_coupling_size_MHz": 0.457, "highest_NQR_line_MHz": 0.363}, "N4": {"Vzz_1e21_V_per_m2": 0.61, "asymmetry": 0.12, "isotope": "14N", "quadrupole_coupling_size_MHz": 0.3, "highest_NQR_line_MHz": 0.234}, "N5": {"Vzz_1e21_V_per_m2": -1.56, "asymmetry": 0.38, "isotope": "14N", "quadrupole_coupling_size_MHz": 0.77, "highest_NQR_line_MHz": 0.65}, "N6": {"Vzz_1e21_V_per_m2": 0.73, "asymmetry": 0.53, "isotope": "14N", "quadrupole_coupling_size_MHz": 0.361, "highest_NQR_line_MHz": 0.319}}}, "structure": {"cell": {"a": 9.206, "b": 8.061, "c": 21.632, "beta": 102.27}, "sites": [["Ba", "1a", 0, 0, 0], ["Ba", "1b", 0, 0.5, 0], ["Ba", "2k", 0, 0.2494, 0.5], ["Ba", "2m", 0.1146, 0, 0.1981], ["Ba", "2m", 0.2463, 0, 0.4116], ["Ba", "2m", 0.3353, 0, 0.5922], ["Ba", "2m", 0.414, 0, 0.7882], ["Ba", "2n", 0.2494, 0.5, 0.4169], ["Ba", "2n", 0.3293, 0.5, 0.591], ["Ba", "4o", 0.0766, 0.2573, 0.6899], ["Ba", "4o", 0.2491, 0.2498, 0.8915], ["Ba", "4o", 0.3395, 0.2667, 0.0865], ["Cu", "1d", 0.5, 0, 0], ["Cu", "1e", 0.5, 0.5, 0], ["Cu", "2l", 0.5, 0.2423, 0.5], ["In", "2n", 0.1436, 0.5, 0.1967], ["In", "2n", 0.4337, 0.5, 0.7794], ["In", "4o", 0.3708, 0.3014, 0.2835], ["N", "2m", 0.0573, 0, 0.6171], ["N", "2m", 0.1482, 0, 0.8051], ["N", "2m", 0.4807, 0, 0.9128], ["N", "2n", 0.047, 0.5, 0.6021], ["N", "2n", 0.2947, 0.5, 0.9945], ["N", "4o", 0.3008, 0.2407, 0.5025]], "relaxed_in": "r²SCAN+rVV10", "starting_structure": "a measured one from the Crystallography Open Database"}, "ground_state": {"method": "r²SCAN+rVV10", "program": "dft", "energy_above_hull_meV_per_atom": 51, "magnetic_order": "antiferromagnetic"}, "notes_on_the_results": {"notes": ["At Ba1, Ba2, Ba3, Ba4, Ba5, Ba6, Ba7, Ba8, Ba9, Ba10, Ba11, Ba12, In1, In2, In3, N1, N2, N3, N4, N5 and N6, a coarser mesh of k-points may change the gradient by up to a quarter, or by 0.04 × 10²¹ V/m² where it is small.", "Where the asymmetry is near 1, Vzz's sign and axis say little.", "The remaining notes are on the crystal's structure and ground state.", "The ground state's bands, in r²SCAN+rVV10, touch or overlap only slightly, and that functional can close a real gap."]}, "run_times": {"this_property": ["r²SCAN+rVV10 single point with electric field gradients (108 atoms, 36 k-points, spin-polarised): 4.0 min on 60 vCPUs (Intel Xeon).", "r²SCAN+rVV10 single point with electric field gradients on a coarser k-mesh as a check (108 atoms, 20 k-points, spin-polarised): 17 min on 60 vCPUs (Intel Xeon).", "Together these used 21 vCPU-hours."]}}